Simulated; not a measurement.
{"formula": "NiPt(BO3)2", "space_group": "R-3", "property": "band gap and magnetic moments under pressure", "method": {"name": "r²SCAN+U (U = 2.4 eV on Ni), from cells of slightly less and more volume with the shape and atoms relaxed, at 0 K", "program": "dft", "known_error": "In our tests of r²SCAN on nine mostly stiff crystals without moments, the gap's dE/d ln V was on average 1.0 eV from the measured one and its dE/dP 7 meV per GPa, though a soft crystal's error per GPa can be many times that, and those tests say nothing of a magnet's slopes."}, "notes": ["The slopes leave out spin–orbit coupling, which can change them.", "The remaining notes are on the crystal's structure and ground state.", "In our tests on oxides of divalent Mn or Ni, the gap in r²SCAN with a U was mostly too narrow, by up to 1.8 eV.", "r²SCAN+U can choose the wrong magnetic order, or give one to a crystal that really has none."], "caution": "The crystal's structure or ground state is in some doubt; see the notes after the results.", "structure": {"cell": {"a": 4.649, "c": 14.558}, "sites": [["Ni", "3a", 0, 0, 0], ["Pt", "3b", 0, 0, 0.5], ["B", "6c", 0, 0, 0.2459], ["O", "18f", 0.0033, 0.2971, 0.2478]], "relaxed_in": "r²SCAN+U (U = 2.4 eV on Ni)", "starting_structure": "a guess, made by putting other elements into another crystal's structure, and relaxing or resizing it with learned potentials"}, "values": {"gap_slope_with_pressure_meV_per_GPa": 14.4, "gap_slope_with_log_volume_eV": -2.61, "least_direct_gap_slope_with_log_volume_eV": -2.24, "log_moment_slope_with_log_volume": -0.04, "hydrostatic_bulk_modulus_GPa": 181}, "ground_state": {"method": "r²SCAN+U", "program": "dft", "energy_above_hull_meV_per_atom": 0, "band_gap_eV": 2.58, "band_gap_with_spin_orbit_eV": 2.59, "magnetic_order": "ferromagnetic", "kind_of_order_is_decided_in_this_method": false}, "notes_on_the_results": {"notes": ["With 2% less and more volume (steps of 0.02 in ln V), and the shape and atoms relaxed, in the same magnetic order, the pressure changes by +3.80 and −3.45 GPa, which is a bulk modulus of 181 GPa. Each 1% of volume changes a by 0.20% and c by 0.60%.", "The r²SCAN+U gap changes by +52 meV when squeezed and by −52 meV when stretched, so dE/d ln V is −2.61 eV and dE/dP is 14.4 meV per GPa.", "The least direct gap changes by +45 meV when squeezed and by −45 meV when stretched, so its dE/d ln V is −2.24 eV and its dE/dP is 12.4 meV per GPa.", "The integral of the spin density's size, which is 0.21 μB per atom, changes by +0.07% when squeezed and by −0.08% when stretched, so d ln m/d ln V is −0.04. The net moment doesn't change.", "The remaining notes are on the crystal's structure and ground state.", "The magnetic order is undecided, since the lowest states are too close to rank with confidence.", "The gap depends on the order: in r²SCAN+U and on the same k-points, another state, with opposed spins and no net moment, has a gap that is 0.05 eV wider."]}, "run_times": {"this_property": ["r²SCAN+U relaxation in a fixed cell, 5 runs (10 atoms, 448 k-points, spin-polarised): from 7 s (1 step) to 47 s (5 steps) on 16 vCPUs, summing to 87 s.", "r²SCAN+U single point with band energies, 3 runs (10 atoms, 448 k-points, spin-polarised): from 7 s (bands at 40 k-points) to 7 s (bands at 39 k-points) on 16 vCPUs (AMD EPYC), summing to 21 s.", "Together these used 29 vCPU-minutes."]}}